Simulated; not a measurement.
{"formula": "YSc3Pt4", "space_group": "P4/mmm", "property": "orbital make-up of the electronic states", "method": {"name": "r²SCAN, with Löwdin's projections of the states", "program": "our DFT code", "known_error": "In our tests on 61 crystals, our DFT code and VASP agreed within 0.05 eV on a centre and 1 point on a share nine times in ten, but another choice of orbitals often changes a share by 10 to 60% of itself, and typically moves a centre by 0.1 eV, or by 0.3 for an early metal's d and 0.7 for a metal's p."}, "notes": ["Our DFT code projects the states on free atoms' orbitals, made orthogonal by Löwdin's method, and our own script averages over energy, so counts and shares are approximate.", "A shell's centre is the mean energy of the middle 80% of its filled states, over all its element's atoms, and its marks are the means around their 10% and 90% points. Its count includes its share of the bonds, so a formally empty shell has one too.", "Energies are from the Fermi level, and states are counted down to −12 eV, or −17 for Y 4d and Sc 3d. A shell may have gaps between its marks, so its centre is a mean and needn't be a level. Weight in a distant band can pull a mark far out, and the centre too.", "Densities of states are of both spins, and are converged to about 5%, except beside narrow peaks and in dips. Those at the Fermi level are averaged over about 0.1 eV, so beside a steep edge they take in its tail.", "The rest of the states lies in shells that aren't named, such as most elements' outer s, or in no orbital, as between the atoms. Most metals' empty p shells aren't projected on, so their neighbours' counts and shares take in part of that weight.", "The d shells of Y and Sc are wide enough to take in part of the neighbours' states, so their weight in the filled states and at the Fermi level can be too high.", "These states are calculated without spin–orbit coupling, which would split Pt 5d."], "values": {"filled_shells": {"Y 4d": {"electrons_per_atom": 2.2, "centre_eV": -3.33, "lower_mark_eV": -5.4, "upper_mark_eV": -0.5}, "Sc 3d": {"electrons_per_atom": 1.8, "centre_eV": -2.99, "lower_mark_eV": -5.2, "upper_mark_eV": -0.4}, "Pt 5d": {"electrons_per_atom": 9.0, "centre_eV": -3.73, "lower_mark_eV": -4.9, "upper_mark_eV": -2.3}}, "states_at_the_fermi_level_per_eV_per_atom": 0.54, "mean_states_per_eV_per_atom_in_ranges_from_the_fermi_level": {"−1.5 to 0 eV": 0.42, "−0.3 to 0 eV": 0.5, "0 to 0.3 eV": 0.62, "0 to 1.5 eV": 0.99}, "shares_at_the_fermi_level_percent": {"Sc 3d": 38, "Pt 5d": 21, "Y 4d": 11, "the rest": 30}, "states_at_the_fermi_level_per_eV_per_atom_of_its_element": {"Y 4d": 0.46, "Sc 3d": 0.54, "Pt 5d": 0.23}}, "structure": {"cell": {"a": 4.716, "c": 6.686}, "sites": [["Y", "1a", 0, 0, 0], ["Sc", "1b", 0, 0, 0.5], ["Sc", "1c", 0.5, 0.5, 0], ["Sc", "1d", 0.5, 0.5, 0.5], ["Pt", "4i", 0, 0.5, 0.2638]], "relaxed_in": "r²SCAN", "starting_structure": "a calculated one from the Alexandria database"}, "ground_state": {"method": "r²SCAN", "program": "our DFT code", "energy_above_hull_meV_per_atom": 58, "magnetic_order": "none"}, "notes_on_the_results": {"notes": ["Within 1.5 eV of the Fermi level the density of states, per eV and atom and averaged over about 0.1 eV, is highest (1.58) at the upper end of that range. Within 1.5 eV of the Fermi level it is lowest (0.28) at −1.20 eV."]}, "run_times": {"this_property": ["Our DFT code, r²SCAN single point with density of states (8 atoms, 384 k-points, 1,960-point k-mesh for the density of states): 20 s on 16 vCPUs (AMD EPYC)."]}}